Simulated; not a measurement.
{"formula": "Mg2CdS3", "space_group": "Fdd2", "property": "point defect", "of": {"defect": "Mg vacancy", "site": ["Mg", "8a", 0, 0, 0]}, "method": {"name": "r²SCAN supercell at one k-point, searched from several starting structures in PBEsol, corrected for its size, and set against HSE06's band edges", "program": "VASP 6.6.1, with our DFT code for the band edges and the permittivity, and pydefect 0.10.1 for the correction", "known_error": "This sort of defect wasn't checked systematically, but donors' levels deeper than 0.1 eV were 0.4 eV from measured ones on average, and anion vacancies' 0.6 eV, and localised holes were up to 0.8 eV too deep; formation energies were 0.5 eV off for Schottky and Frenkel pairs, nearly all in halides, and a like calculation of neutral oxygen vacancies was 0.8 eV off."}, "notes": ["The remaining notes are on the crystal's structure and ground state.", "The gap in r²SCAN is typically 20 to 30% too narrow, by our tests."], "caution": "Some of these results are doubtful; see the notes after them.", "structure": {"cell": {"a": 8.102, "b": 24.308, "c": 11.464}, "sites": [["Mg", "8a", 0, 0, 0], ["Mg", "8a", 0, 0, 0.4994], ["Mg", "16b", 0.0008, 0.166, 0.4989], ["Cd", "16b", 0.0007, 0.3319, 0.4992], ["S", "16b", 0.0003, 0.2464, 0.3703], ["S", "16b", 0.0077, 0.0814, 0.8751], ["S", "16b", 0.0073, 0.4171, 0.8775]], "relaxed_in": "r²SCAN", "starting_structure": "a calculated one from the Alexandria database"}, "values": {"host_band_gap_eV": 3.57, "stable_charges": [4, 2, -1, -2], "further_charges_may_be_stable": true, "transition_levels": [{"charges": "+4/+2", "above_valence_band_eV": 0.2, "below_conduction_band_eV": 3.37}, {"charges": "+2/-1", "above_valence_band_eV": null, "below_conduction_band_eV": null}, {"charges": "-1/-2", "above_valence_band_eV": 2.02, "below_conduction_band_eV": 1.55, "kind": "hole localised at the defect"}], "formation_energy_with_fermi_level_at_valence_band_top_eV": {"+4": 0.18, "+3": 0.41, "+2": 0.59, "+1": 2.01, "0": 2.86, "-1": 3.98, "-2": 6.01}, "formation_energy_with_fermi_level_in_mid_gap_eV": 2.2, "growth_for_these_energies": {"favours_the_defect": "most", "chemical_potentials_from_elements_at_0_K_eV": {"Mg": -3.35}, "in_equilibrium_with": ["the phases into which the crystal would decompose, in its place", "elemental S", "solid MgS from the Materials Project"]}, "opposite_growth": {"chemical_potentials_from_elements_at_0_K_eV": {"Mg": -1.74}, "in_equilibrium_with": ["the phases into which the crystal would decompose, in its place", "elemental Cd", "solid CdS from the Materials Project", "solid MgS from the Materials Project"], "adds_to_formation_energy_eV": 1.62}, "unpaired_electrons": {"+4": 0, "+2": 0, "-1": 1, "-2": 0}, "capture_of_a_carrier": {"charge_before": -1, "captures": "electron", "zero_phonon_line_eV": 1.55, "relaxation_energy_eV": 0.61, "mean_phonon_energy_meV": 30, "huang_rhys_factor": 20.0, "classical_barrier_to_nonradiative_capture_eV": 0.37, "emission_peak_if_radiative_eV": 0.95, "emission_width_at_300_K_eV": 0.44}}, "ground_state": {"method": "r²SCAN", "program": "our DFT code", "energy_above_hull_meV_per_atom": 21, "magnetic_order": "none"}, "notes_on_the_results": {"notes": ["Charges from +4 to −2 were calculated, in a supercell of 72 atoms whose images lie 11.5 Å apart. There, at one mean-value k-point, away from Γ, VASP relaxed 50 defect structures with PBEsol, and then, with r²SCAN, the best at each charge that the defect held. A relaxation stops, often at its first step in the second functional, once it is predicted to gain under 4 meV more in the first or 8 meV in the second, and that gain is counted. One that runs out of steps may have up to 50 meV left. The size correction (after Kumagai and Oba) uses a static permittivity of 7.0 to 7.1 by axis. Of three sites it is on the one that is lowest at a charge of −2, by 0.01 and 0.01 eV in PBEsol. Its other charges were started only there, and on another site its levels may differ.", "Aligned by the mean electrostatic potential, HSE06's valence-band top lies 0.42 eV below r²SCAN's, and its conduction-band bottom 0.08 eV above r²SCAN's, whose gap is 3.07 eV with the supercell's settings. Unless it is said below, a deep level stays put while those edges move, so its depth changes by that edge's shift.", "The level (+4/+2) takes more than one electron at once, but there the charge +3 lies 0.02 eV higher, so near that a negative U isn't shown. The level (+2/−1) isn't settled, since if the localised hole comes out too deep, it comes out too near the valence band. The crossing (+2/−2) doesn't depend on that, and lies 1.35 eV above the valence-band top. At the level (−1/−2) the hole is localised on a single S (one with 1 Cd and 2 Mg neighbours). Its energy is taken from the orbital that it empties, in the distorted cell with that orbital filled, since r²SCAN would spread it out, and moves with the valence-band top from r²SCAN to HSE06.", "At a charge of −2, its 4 nearest S (at first 2.45 Å away) move about 0.05 Å inwards. At a charge of +2, one S atom nearby moves 2.3 Å, into the empty site, and then has 2 S at 2.10 Å. At a charge of +4, one S atom nearby moves 2.2 Å, into the empty site, and then has 2 S at 1.99 to 2.12 Å, while one other S atom moves 2.1 Å towards the site, and 4 atoms have between them formed 3 S–S bonds of 1.99 to 2.12 Å. At a charge of −1 the defect has the localised hole. 82% of its orbital is on one S. The S's 2 bonds to Mg, of 2.38 Å, lengthen by 0.12 Å, and its bond to Cd, of 2.47 Å, lengthens by 0.13 Å. The S moves 0.35 Å relative to those neighbours.", "At a charge of 0 it or the atoms near it can rearrange, but the best such structure that was found misses being stable by 0.01 eV where it comes nearest: its 4 nearest S (at first 2.45 Å away) move by up to 0.5 Å inwards, and two S have formed a bond of 2.11 Å.", "These energies put the crystal 21 meV per atom above its competing phases of other formulas, which is within the functional's error, so it is taken as level with them, which narrows the chemical potentials' range or fixes them.", "At a charge of −1 the defect can capture an electron from the conduction-band bottom, which frees 1.55 eV. The atoms then move, by 4.2 amu^½ Å in mass-weighted distance, and give 0.61 eV to phonons, so the emission peaks at 0.95 eV. Of that relaxation, 0.14 eV is the correction for the cell's size, mostly for the ions' polarisation beyond it. The motion and its forces are only those within the cell. By the forces that set off that motion, the phonons' mean energy is 30 meV, and so the Huang–Rhys factor is 20. That makes the band 0.32 eV wide at half its height in the cold, and 0.44 eV at 300 K. The two states' parabolas cross 0.37 eV up, which is the classical barrier to capture without light. Any error in HSE06's gap passes into these energies. Stiff modes rule the phonons' mean energy, so the Huang–Rhys factor is a lower bound. In our tests in GaN, this method's emission peaks were 0.15 to 0.9 eV too low.", "At a charge of 0 or above, the vacancy's holes can bond the anions around it in many ways. So further starting structures brought those anions together, or moved one towards the empty site. The most promising new structures, if any, were also relaxed in r²SCAN, and count where it finds them clearly lower. A still lower one isn't ruled out. That near the valence-band top, and at so high a charge, (+4/+2) may not lie in the gap at all, given the error of the correction for the cell's size.", "These numbers aren't settled, and are only for information. Counted from the valence-band top, the runs put the level (+2/−1) at 1.13 eV.", "With the Fermi level less than 0.57 eV below the conduction-band bottom its energy is below zero, so it would form until it had pushed the Fermi level back.", "The size correction reaches 3.0 eV, so the energy at a charge of +4 and +3 is less sure. The level (+4/+2) lies inside r²SCAN's own valence band, and would leave the gap if it moved with that edge to HSE06's. Only the nearest neighbours are listed, so longer bonds may be left out. HSE06 often makes so wide a gap too narrow, by a few tenths of an eV or, in the widest, by over 2 eV, so levels may lie further from one edge or both than is given, and one just inside the true gap may be missed. The edges' error also passes into the formation energies of charged states, and of those with a shallow or localised carrier."]}, "run_times": {"this_property": ["Our DFT code, r²SCAN single point (24 atoms, 25 k-points): 18 s on 4 vCPUs (Intel Xeon 6975P-C).", "Our DFT code, HSE06 single point (24 atoms, 15 k-points): 1.9 min on 16 vCPUs (Intel Xeon).", "Our DFT code, r²SCAN single point with band energies (24 atoms, 32 k-points, bands at 4 k-points): 29 s on 4 vCPUs (Intel Xeon 6975P-C).", "Our DFT code, r²SCAN DFPT Γ-point phonons, permittivity and Born charges with their ground state (24 atoms, 25 k-points, further k-points of its own for the field's response): 98 s on 16 vCPUs (AMD EPYC).", "pydefect, finite-size charge corrections, 54 runs: 1 to 6 s each on 4 vCPUs, summing to 2.1 min.", "Its runs, timed or not, include those on the perfect crystal, and any on an element, but not those behind its hull of competing phases."]}}